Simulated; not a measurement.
{"formula": "Ni3InAs", "space_group": "Pmmn", "property": "relaxed structure and formation energy", "method": {"name": "r²SCAN", "program": "dft", "known_error": "On compounds other than oxides and halides in our tests, it missed measured formation enthalpies by 0.06 eV per atom and volumes by 1.6% on average. Its competing phases and elements may have used any of our builds. Put on one zero, their energies agreed within 0.13 meV per atom in nine of ten, but about one magnetic run in fifty ended in another state."}, "notes": ["A learned potential took the relaxation's first steps, and DFT finished it. No distortion of lower symmetry was looked for, except any that an order of spins or orbitals brings, so the crystal may be unstable against one.", "The hull is built from a list of measured and predicted phases of these elements, in the same method. Most of those were relaxed by a learned potential and then loosely by DFT, which in a few left the potential's cell as it was.", "In our tests the cohesive energies of 22 transition metals missed by 0.4 eV per atom on average, and a compound carries its elements' errors in proportion.", "The states at the Fermi level are averaged over about 0.1 eV.", "A label such as Ni1 counts that element's sites, in the structure's order."], "structure": {"origin_choice": 2, "cell": {"a": 3.765, "b": 5.019, "c": 7.248}, "sites": [["Ni", "2a", 0.25, 0.25, 0.0771], ["Ni", "4e", 0.25, 0.5003, 0.765], ["In", "2a", 0.25, 0.25, 0.4441], ["As", "2b", 0.25, 0.75, 0.122]], "relaxed_in": "r²SCAN", "before_relaxation": {"source": "a calculated one from the Open Quantum Materials Database", "space_group": "Pmmn", "origin_choice": 2, "cell": {"a": 3.802, "b": 5.05, "c": 7.28}, "sites": [["Ni", "2a", 0.25, 0.25, 0.0767], ["Ni", "4e", 0.25, 0.5016, 0.7649], ["In", "2a", 0.25, 0.25, 0.4449], ["As", "2b", 0.25, 0.75, 0.1244]]}}, "values": {"formation_energy_eV_per_atom": -0.214, "energy_above_hull_meV_per_atom": 25, "cohesive_energy_eV_per_atom": 4.06, "band_gap_eV": 0.0, "states_at_fermi_level_per_eV_per_atom": 0.5, "unenhanced_sommerfeld_coefficient_mJ_per_K2_per_mol_of_atoms": 1.18, "density_g_per_cm3": 8.87, "volume_Å3_per_atom": 13.7, "magnetic_order": "none", "dimensions_of_bonding": 3, "is_polar": false, "nearest_neighbours_Å": {"Ni–As": 2.37, "Ni–In": 2.64}, "neighbours": {"Ni1": "4 As (2 at 2.37 and 2 at 2.53 Å), 6 Ni (4 at 2.53 and 2 at 2.59 Å) and 1 In at 2.66 Å", "Ni2": "3 As (2 at 2.41 and 1 at 2.88 Å), 5 Ni (2 at 2.51, 2 at 2.53 and 1 at 2.59 Å) and 3 In (1 at 2.64 and 2 at 2.72 Å)", "In": "7 Ni (2 at 2.64, 1 at 2.66 and 4 at 2.72 Å) and 4 In at 3.24 Å", "As": "10 Ni (8 at 2.37 to 2.53 and 2 at 2.88 Å)"}, "lowest_mixture_of_other_formulas": [{"formula": "Ni12As5", "space_group": "I4/m", "share_of_atoms": 0.415, "formation_energy_eV_per_atom": -0.224, "structure_is_by_analogy": true}, {"formula": "NiIn", "space_group": "P6/mmm", "share_of_atoms": 0.4, "formation_energy_eV_per_atom": -0.222, "structure_is_from": "the Materials Project"}, {"formula": "Ni11As8", "space_group": "P4_12_12", "share_of_atoms": 0.185, "formation_energy_eV_per_atom": -0.309, "structure_is_from": "the Materials Project"}], "energy_above_that_mixture_meV_per_atom": 25}, "notes_on_the_results": {"notes": ["Through its 4 As, Ni1 shares faces with 2 Ni, edges with 8 Ni, and corners with 14 Ni (Ni–As–Ni 105 to 165°). Through its 3 As, Ni2 shares a face with 1 Ni, edges with 5 Ni, and corners with 14 Ni (Ni–As–Ni 52 to 146°). That count leaves out In.", "The formation energy is relative to ferromagnetic fcc Ni, tetragonal In and black As (not its usual form).", "Another structure of this formula, one from OQMD in space group P2_1/m, lies 7 meV per atom below the crystal. That structure has a formation energy of −0.221 eV per atom and 13.8 Å³ per atom, and is listed with 20 atoms in its primitive cell. On its own mesh of k-points, that structure's gap is zero in r²SCAN.", "No lower state came from starting with parallel or opposed spins."]}, "run_times": {"relaxation_and_ground_state": ["The learned potential PET-OMat, first guess at the structure, which DFT may not use (10 atoms): 10 s on 4 vCPUs (AMD EPYC).", "r²SCAN single point, 10 runs (10 atoms): from 26 s (240 k-points, light settings) to 50 s (630 k-points) on 4 vCPUs, summing to 5.9 min.", "r²SCAN single point, 2 runs (spin-polarised, light settings): 9 s (20 atoms, 120 k-points) and 13 s (10 atoms, 240 k-points) on 16 vCPUs (AMD EPYC).", "r²SCAN relaxation (10 atoms, 280 k-points, 5 steps): 12 s on 16 vCPUs (AMD EPYC).", "r²SCAN single point with band energies (10 atoms, 320 k-points, bands at 294 k-points): 8 s on 16 vCPUs (AMD EPYC).", "Together these used 35 vCPU-minutes."]}}